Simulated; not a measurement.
{"formula": "C26H42Cl4N4O", "space_group": "P1", "property": "orbital make-up of the electronic states", "method": {"name": "r²SCAN+rVV10, with Löwdin's projections of the states", "program": "our DFT code", "known_error": "In our tests on 61 crystals, our DFT code and VASP agreed within 0.05 eV on a centre and 1 point on a share nine times in ten, but another choice of orbitals often changes a share by 10 to 60% of itself, and typically moves a centre by 0.1 eV, or by 0.3 for an early metal's d and 0.7 for a metal's p."}, "notes": ["Our DFT code projects the states on free atoms' orbitals, made orthogonal by Löwdin's method, and our own script averages over energy, so counts and shares are approximate.", "A shell's centre is the mean energy of the middle 80% of its filled states, over all its element's atoms, and its marks are the means around their 10% and 90% points. Its count includes its share of the bonds, so a formally empty shell has one too.", "Energies are from the valence-band top, and states are counted down to −12 eV. A shell may have gaps between its marks, so its centre is a mean and needn't be a level. Weight in a distant band can pull a mark far out, and the centre too.", "The shares of the highest filled and the lowest empty state are means over any states that are degenerate with them. Those within 0.3 eV can differ, since a flatter band nearby can outweigh that state.", "The rest of the states lies in shells that aren't named, such as most elements' outer s, or in no orbital, as between the atoms.", "The remaining notes are on the crystal's structure and ground state.", "In a crystal of molecules, the gap in r²SCAN+rVV10 was typically 35 to 45% narrower than by G₀W₀ in our tests."], "caution": "Some of these results are doubtful; see the notes after them.", "values": {"filled_shells": {"C 2p": {"electrons_per_atom": 2.9, "centre_eV": -4.69, "lower_mark_eV": -9.2, "upper_mark_eV": -1.8}, "H 1s": {"electrons_per_atom": 0.7, "centre_eV": -5.17, "lower_mark_eV": -9.8, "upper_mark_eV": -1.9}, "O 2p": {"electrons_per_atom": 5.0, "centre_eV": -3.12, "lower_mark_eV": -6.8, "upper_mark_eV": -0.8}, "N 2p": {"electrons_per_atom": 3.3, "centre_eV": -6.65, "lower_mark_eV": -10.6, "upper_mark_eV": -2.4}, "Cl 3p": {"electrons_per_atom": 5.7, "centre_eV": -0.45, "lower_mark_eV": -1.3, "upper_mark_eV": -0.1}}, "shares_within_0.3_eV_of_the_valence_band_top_percent": {"Cl 3p": 88, "C 2p": 8, "N 2p": 2, "H 1s": 1, "the rest": 1}, "shares_within_0.3_eV_of_the_conduction_band_bottom_percent": {"C 2p": 72, "N 2p": 22, "Cl 3p": 1, "the rest": 4}, "shares_of_the_highest_filled_state_percent": {"Cl 3p": 90, "C 2p": 8, "N 2p": 1, "H 1s": 1, "the rest": 1}, "shares_of_the_lowest_empty_state_percent": {"C 2p": 70, "N 2p": 24, "Cl 3p": 1, "the rest": 4}}, "structure": {"cell": {"a": 6.685, "b": 9.32, "c": 11.32, "alpha": 103.81, "beta": 91.97, "gamma": 97.9}, "sites": [["C", "1a", 0, 0, 0], ["C", "1a", -0.0257, 0.3861, 0.5194], ["C", "1a", 0.0221, 0.5169, 0.4633], ["C", "1a", 0.0584, 0.6668, 0.5571], ["C", "1a", 0.0912, 0.5071, 0.8879], ["C", "1a", 0.0828, 0.8008, 0.5002], ["C", "1a", 0.1454, 0.3077, 0.9781], ["C", "1a", 0.1223, 0.3376, 0.5825], ["C", "1a", 0.1208, 0.6862, 0.2745], ["C", "1a", 0.1549, 0.5247, 0.2607], ["C", "1a", 0.22, 0.4402, 0.9473], ["C", "1a", 0.2213, 0.7914, 0.3939], ["C", "1a", 0.4024, 0.5824, 0.4344], ["C", "1a", 0.4247, 0.7439, 0.4215], ["C", "1a", 0.5106, 0.0388, 0.057], ["C", "1a", 0.5295, 0.8743, 0.0437], ["C", "1a", 0.7303, 0.8526, 0.1028], ["C", "1a", 0.7342, 0.1844, 0.5552], ["C", "1a", 0.7858, 0.9731, 0.2222], ["C", "1a", 0.7781, 0.3087, 0.5077], ["C", "1a", 0.8018, 0.1323, 0.2044], ["C", "1a", 0.8208, 0.318, 0.8906], ["C", "1a", 0.8495, 0.0993, 0.9764], ["C", "1a", 0.9003, 0.8482, 0.0146], ["C", "1a", 0.888, 0.1396, 0.6153], ["C", "1a", 0.9437, 0.244, 0.9492], ["H", "1a", 0.0186, 0.7937, 0.0469], ["H", "1a", -0.0414, 0.6913, 0.2669], ["H", "1a", 0.0211, 0.447, 0.217], ["H", "1a", 0.0949, 0.9846, 0.9224], ["H", "1a", 0.0998, 0.057, 0.081], ["H", "1a", 0.1382, 0.608, 0.8583], ["H", "1a", 0.1428, 0.899, 0.5729], ["H", "1a", 0.1887, 0.1807, 0.6738], ["H", "1a", 0.1905, 0.6705, 0.6184], ["H", "1a", 0.1851, 0.7231, 0.1972], ["H", "1a", 0.2481, 0.2563, 0.0253], ["H", "1a", 0.2209, 0.3819, 0.3657], ["H", "1a", 0.2786, 0.391, 0.6007], ["H", "1a", 0.2513, 0.904, 0.3792], ["H", "1a", 0.2871, 0.4991, 0.2102], ["H", "1a", 0.3775, 0.4888, 0.9685], ["H", "1a", 0.4039, 0.8259, 0.0884], ["H", "1a", 0.427, 0.0822, 0.1357], ["H", "1a", 0.4248, 0.5755, 0.5285], ["H", "1a", 0.4408, 0.0582, 0.9749], ["H", "1a", 0.5029, 0.8179, 0.5048], ["H", "1a", 0.5132, 0.8129, 0.9478], ["H", "1a", 0.5095, 0.521, 0.3801], ["H", "1a", 0.5209, 0.753, 0.3465], ["H", "1a", 0.5757, 0.9217, 0.7194], ["H", "1a", 0.582, 0.1239, 0.5459], ["H", "1a", 0.6521, 0.7722, 0.7201], ["H", "1a", 0.662, 0.2764, 0.8626], ["H", "1a", 0.6847, 0.2461, 0.093], ["H", "1a", 0.6691, 0.9589, 0.2857], ["H", "1a", 0.6572, 0.3424, 0.459], ["H", "1a", 0.7061, 0.7434, 0.1243], ["H", "1a", 0.7129, 0.2, 0.2682], ["H", "1a", 0.7473, 0.0381, 0.8977], ["H", "1a", 0.7933, 0.4947, 0.8182], ["H", "1a", 0.8385, 0.778, 0.9255], ["H", "1a", 0.8682, 0.0433, 0.6541], ["H", "1a", 0.8931, 0.5147, 0.4002], ["H", "1a", 0.9298, 0.9611, 0.2649], ["H", "1a", 0.9581, 0.1878, 0.2152], ["H", "1a", 0.9285, 0.6714, 0.6133], ["H", "1a", 0.9331, 0.8179, 0.4685], ["O", "1a", 0.6956, 0.8721, 0.7085], ["N", "1a", 0.0746, 0.2184, 0.628], ["N", "1a", 0.1991, 0.4953, 0.3825], ["N", "1a", 0.713, 0.1348, 0.0817], ["N", "1a", 0.8963, 0.4446, 0.862], ["Cl", "1a", 0.3043, 0.1809, 0.3393], ["Cl", "1a", 0.3669, 0.082, 0.7617], ["Cl", "1a", 0.5582, 0.553, 0.7423], ["Cl", "1a", 0.6408, 0.457, 0.1484]], "relaxed_in": "r²SCAN+rVV10", "starting_structure": "a measured one from the Crystallography Open Database"}, "ground_state": {"method": "r²SCAN+rVV10", "program": "our DFT code", "energy_above_hull_meV_per_atom": 144, "magnetic_order": "none"}, "notes_on_the_results": {"notes": ["What a shell has below the lowest energy that is counted, as in the 2s bands of N, O and F, is left out, so its count can be short. That limit may run through a band here, so the marks and centres of N 2p may depend on it.", "The remaining notes are on the crystal's structure and ground state.", "Its volume ends 6% smaller than in the measured structure from which it began. The calculation leaves out thermal and zero-point expansion."]}, "run_times": {"this_property": ["Our DFT code, r²SCAN+rVV10 single point with density of states (77 atoms, 36 k-points, 315-point k-mesh for the density of states): 5.3 min on 16 vCPUs (AMD EPYC)."]}}